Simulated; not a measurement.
{"formula": "C4H7InO5", "space_group": "Cmcm", "property": "effective masses", "method": {"name": "r²SCAN+rVV10 without spin–orbit coupling or phonons, as the bare bands' conductivity masses, averaged over each edge's carriers at 300 K", "program": "The DFT code and BoltzTraP2 26.3.1", "known_error": "We have no test on bands as narrow as its holes', whose masses depend strongly on the functional, and whose real carriers often hop as small polarons, while in our tests the electrons' masses of 12 semiconductors were 8% off HSE06's."}, "notes": ["A carrier's mass is the harmonic mean over directions.", "The distance to the next band is the least at one k-point, among the states within 0.1 eV of the edge.", "A density-of-states mass gives the effective density of states at 300 K, and can lie under the conductivity mass where a band isn't parabolic.", "Coordinates of k are in the reciprocal axes of the conventional cell.", "The remaining notes are on the crystal's structure and ground state.", "The gap in r²SCAN+rVV10 is typically 20 to 30% too narrow, by our tests."], "values": {"electron_mass_mₑ": 0.82, "electron_masses_by_direction_mₑ": {"along b": 0.74, "along c": 0.8, "along a": 0.96}, "electron_density_of_states_mass_mₑ": 0.8, "effective_density_of_conduction_states_at_300_K_per_cm3": 1.8e+19, "conduction_bottom_at": "Γ", "distance_to_the_next_conduction_band_eV": 0.41, "hole_mass_mₑ": 4.9, "hole_masses_by_direction_mₑ": {"along a": 3.6, "along b": 4.7, "along c": 8.0}, "hole_density_of_states_mass_mₑ": 4.2, "effective_density_of_valence_states_at_300_K_per_cm3": 2.1e+20, "valence_top_at": "zone-boundary point k = (1, 0, 0)", "distance_to_the_next_valence_band_eV": 0.02}, "structure": {"cell": {"a": 14.525, "b": 6.527, "c": 7.29}, "sites": [["In", "4a", 0, 0, 0], ["H", "4c", 0, 0.3067, 0.25], ["H", "8g", 0.1811, 0.4272, 0.25], ["H", "16h", 0.2542, 0.4045, 0.6272], ["C", "8g", 0.1355, 0.7337, 0.25], ["C", "8g", 0.2122, 0.5799, 0.25], ["O", "4c", 0, 0.1596, 0.25], ["O", "16h", 0.1056, 0.2088, 0.5955]], "relaxed_in": "r²SCAN+rVV10", "starting_structure": "a measured one from the Crystallography Open Database"}, "ground_state": {"method": "r²SCAN+rVV10", "program": "dft", "energy_above_hull_meV_per_atom": 113, "magnetic_order": "none"}, "run_times": {"this_property": ["r²SCAN+rVV10 single point with band energies, 5 runs (34 atoms, 36 k-points): from 8 s (bands at 37 k-points) to 30 s (bands at 320 k-points) on 16 vCPUs, summing to 78 s.", "BoltzTraP2, band interpolation and Boltzmann transport (34 atoms, 5 bands, 297 irreducible k-points): 6 s on 4 vCPUs (Intel Xeon).", "Together these used 21 vCPU-minutes."]}}